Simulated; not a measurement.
{"formula": "SbPS4", "space_group": "P-1", "property": "Bader charges", "method": {"name": "r²SCAN+rVV10, with Bader's analysis of the density", "program": "our DFT code", "known_error": "In our tests on over 100 crystals, our DFT code's and VASP's mean charges of an element differed by 0.01 e in the median, and by about 0.3 e at most, in perchlorates, where our DFT code's match a calculation with all the electrons."}, "notes": ["Sites are numbered by element in the order of the structure's list, and are given only where an element's atoms differ by 0.05 e or more.", "A Bader charge is not an oxidation state: in a salt it's usually smaller, and in an alloy it also counts how the atoms share the space.", "Our own script averages the atoms' charges, and gives any maximum of the density on a bond between two like atoms of a non-metal or metalloid to those atoms.", "The values leave out spin–orbit coupling.", "The remaining notes are on the crystal's structure and ground state.", "The gap in r²SCAN+rVV10 is typically 20 to 30% too narrow, by our tests."], "structure": {"cell": {"a": 6.322, "b": 13.014, "c": 22.477, "alpha": 89.91, "beta": 90.07, "gamma": 93.39}, "sites": [["Sb", "2i", 0.085, 0.4965, 0.3203], ["Sb", "2i", 0.1194, 0.773, 0.0878], ["Sb", "2i", 0.1436, 0.9837, 0.342], ["Sb", "2i", 0.3522, 0.9945, 0.8212], ["Sb", "2i", 0.385, 0.2706, 0.5869], ["Sb", "2i", 0.4142, 0.4834, 0.8418], ["P", "2i", 0.066, 0.4323, 0.1751], ["P", "2i", 0.114, 0.7965, 0.4467], ["P", "2i", 0.1411, 0.023, 0.1287], ["P", "2i", 0.3572, 0.9337, 0.6752], ["P", "2i", 0.3999, 0.2946, 0.9451], ["P", "2i", 0.4267, 0.5197, 0.6295], ["S", "2i", 0.0066, 0.5787, 0.1997], ["S", "2i", 0.0317, 0.76, 0.3612], ["S", "2i", 0.0502, 0.9126, 0.1895], ["S", "2i", 0.1194, 0.9032, 0.8997], ["S", "2i", 0.1548, 0.1983, 0.5022], ["S", "2i", 0.1578, 0.9253, 0.6037], ["S", "2i", 0.189, 0.1911, 0.9845], ["S", "2i", 0.2133, 0.6468, 0.8476], ["S", "2i", 0.2424, 0.6308, 0.6615], ["S", "2i", 0.1953, 0.8671, 0.7469], ["S", "2i", 0.2645, 0.4458, 0.5601], ["S", "2i", 0.2671, 0.4364, 0.943], ["S", "2i", 0.211, 0.3665, 0.2474], ["S", "2i", 0.282, 0.938, 0.4431], ["S", "2i", 0.2838, 0.9471, 0.0599], ["S", "2i", 0.2626, 0.424, 0.1036], ["S", "2i", 0.301, 0.6949, 0.4873], ["S", "2i", 0.2962, 0.4068, 0.3998], ["S", "2i", 0.3539, 0.1345, 0.1595], ["S", "2i", 0.3331, 0.7017, 0.0025], ["S", "2i", 0.3852, 0.1469, 0.348], ["S", "2i", 0.4526, 0.0795, 0.7004], ["S", "2i", 0.4726, 0.2599, 0.8594], ["S", "2i", 0.4906, 0.409, 0.6901]], "relaxed_in": "r²SCAN+rVV10", "starting_structure": "a measured one from the Crystallography Open Database"}, "values": {"mean_charges_e": {"Sb": 1.32, "P": 1.54, "S": -0.72}, "charges_of_unlike_sites_e": {"S1": -0.8, "S2": -0.8, "S3": -0.8, "S4": -0.68, "S5": -0.68, "S6": -0.71, "S7": -0.71, "S8": -0.68, "S9": -0.71, "S10": -0.68, "S11": -0.68, "S12": -0.68, "S13": -0.67, "S14": -0.68, "S15": -0.68, "S16": -0.71, "S17": -0.71, "S18": -0.68, "S19": -0.71, "S20": -0.68, "S21": -0.67, "S22": -0.8, "S23": -0.8, "S24": -0.8}, "mean_basin_volumes_Å3": {"Sb": 22.2, "P": 10.0, "S": 30.1}}, "ground_state": {"method": "r²SCAN+rVV10", "program": "our DFT code", "energy_above_hull_meV_per_atom": 0, "magnetic_order": "none"}, "run_times": {"this_property": ["Our DFT code, r²SCAN+rVV10 single point with Bader charges (72 atoms, 24 k-points): 1.9 min on 16 vCPUs (AMD EPYC)."]}}